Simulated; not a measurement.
{"formula": "Ba2ZrSe4", "space_group": "I4/mmm", "property": "Bader charges", "method": {"name": "r²SCAN+rVV10, with Bader's analysis of the density", "program": "our DFT code", "known_error": "In our tests on over 100 crystals, our DFT code's and VASP's mean charges of an element differed by 0.01 e in the median, and by about 0.3 e at most, in perchlorates, where our DFT code's match a calculation with all the electrons."}, "notes": ["Sites are numbered by element in the order of the structure's list, and are given only where an element's atoms differ by 0.05 e or more.", "A Bader charge is not an oxidation state: in a salt it's usually smaller, and in an alloy it also counts how the atoms share the space.", "Our own script averages the atoms' charges, and gives any maximum of the density on a bond between two like atoms of a non-metal or metalloid to those atoms."], "caution": "The crystal's structure or ground state is in some doubt; see the notes after the results.", "structure": {"cell": {"a": 5.169, "c": 16.373}, "sites": [["Ba", "4e", 0, 0, 0.359], ["Zr", "2a", 0, 0, 0], ["Se", "4c", 0, 0.5, 0], ["Se", "4e", 0, 0, 0.1652]], "relaxed_in": "r²SCAN+rVV10", "starting_structure": "a calculated one, made by putting other elements into a structure from the Materials Project or the Crystallography Open Database and relaxing it with the learned potential PET-OMat"}, "values": {"mean_charges_e": {"Ba": 1.5, "Zr": 2.05, "Se": -1.26}, "charges_of_unlike_sites_e": {"Se1": -1.22, "Se2": -1.31}, "mean_basin_volumes_Å3": {"Ba": 29.1, "Zr": 12.7, "Se": 37.0}}, "ground_state": {"method": "r²SCAN+rVV10", "program": "our DFT code", "energy_above_hull_meV_per_atom": 47, "magnetic_order": "none"}, "notes_on_the_results": {"notes": ["The remaining notes are on the crystal's structure and ground state.", "At its size, the gap in r²SCAN+rVV10 is typically 20 to 40% too narrow, by our tests, and can be under half the real one."]}, "run_times": {"this_property": ["Our DFT code, r²SCAN+rVV10 single point with Bader charges (7 atoms, 200 k-points): 18 s on 4 vCPUs (AMD EPYC)."]}}